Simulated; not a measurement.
{"formula": "K4InNp3S8", "space_group": "R-3m", "property": "relaxed structure and formation energy", "method": {"name": "r²SCAN+rVV10", "program": "dft", "known_error": "On compounds of Pa to Cm in our tests, with or without rVV10, it missed over 50 measured formation enthalpies by 0.07 to 0.08 eV per atom and 147 volumes by 2.2% on average."}, "notes": ["A learned potential took the relaxation's first steps, and DFT finished it. No distortion of lower symmetry was looked for, except any that an order of spins or orbitals brings, so the crystal may be unstable against one.", "The values with spin–orbit coupling rest on a further run, with no atom moved and the spins started along c. All the others leave it out. With Pa to Cm we haven't tested the coupling's effect on the formation energy against measurement, and it can differ much between functionals and between programs.", "The hull is built from a list of measured and predicted phases of these elements, in the same method. Most of those were relaxed by a learned potential and then loosely by DFT, which in a few left the potential's cell as it was.", "In our tests the cohesive energies of Th to Cm missed by up to 1 eV per atom.", "The states at the Fermi level are averaged over about 0.1 eV.", "A label such as K1 counts that element's sites, in the structure's order.", "The formation energy is relative to bcc K, fcc In, α-Np and orthorhombic S₈.", "Our list of phases has no other structure of this formula, so none was compared.", "A partly filled 5f shell has several states in r²SCAN, and a calculation can end in one that is up to 0.1 eV per atom above the lowest, with another gap and another ranking of the magnetic orders.", "The moments on neptunium are the spins alone, without the orbital moment, which opposes the spin and is usually as large or larger. The real moments on neptunium, and their order, may be quite different, or they may vanish.", "Neptunium has no stable isotope, so this crystal is radioactive.", "r²SCAN+rVV10 can give a metal moments that are too large, or that the real one lacks, and can choose the wrong order."], "caution": "Some of these results are doubtful; see the notes after them.", "structure": {"cell": {"a": 8.207, "c": 21.694}, "sites": [["K", "3a", 0, 0, 0], ["K", "9e", 0.5, 0, 0], ["In", "3b", 0, 0, 0.5], ["Np", "9d", 0.5, 0, 0.5], ["S", "6c", 0, 0, 0.2358], ["S", "18h", 0.172, 0.828, 0.0987]], "relaxed_in": "r²SCAN+rVV10", "before_relaxation": {"source": "a calculated one from the Alexandria database", "space_group": "R-3m", "cell": {"a": 8.259, "c": 21.829}, "sites": [["K", "3a", 0, 0, 0], ["K", "9e", 0.5, 0, 0], ["In", "3b", 0, 0, 0.5], ["Np", "9d", 0.5, 0, 0.5], ["S", "6c", 0, 0, 0.2332], ["S", "18h", 0.1622, 0.8378, 0.1006]]}}, "values": {"formation_energy_eV_per_atom": -1.717, "energy_above_hull_meV_per_atom": 30, "cohesive_energy_eV_per_atom": 4.57, "band_gap_eV": 0.0, "states_at_fermi_level_per_eV_per_atom": 0.16, "unenhanced_sommerfeld_coefficient_mJ_per_K2_per_mol_of_atoms": 0.39, "density_g_per_cm3": 4.88, "volume_Å3_per_atom": 26.36, "magnetic_order": "ferromagnetic", "kind_of_order_is_decided_in_this_method": false, "net_moment_μB_per_formula_unit": 11.94, "formation_energy_with_spin_orbit_eV_per_atom": -1.678, "band_gap_with_spin_orbit_eV": 0.0, "states_at_fermi_level_with_spin_orbit_per_eV_per_atom": 0.24, "dimensions_of_bonding": 3, "is_polar": false, "nearest_neighbours_Å": {"In–S": 2.73, "Np–S": 2.8, "K–S": 3.17}, "neighbours": {"K1": "6 S at 3.25 Å [KS₆ octahedron, angles 81 to 99°]", "K2": "6 S (4 at 3.17 and 2 at 3.18 Å) [KS₆ octahedron, angles 78 to 102°]", "In": "6 S at 2.73 Å [InS₆ octahedron, angles 86 to 94°]", "Np": "6 S (2 at 2.80 and 4 at 2.82 Å) [NpS₆ octahedron, angles 83 to 97°]", "S1": "3 Np at 2.80 Å and 3 K at 3.18 Å", "S2": "1 In at 2.73 Å, 2 Np at 2.82 Å and 3 K (2 at 3.17 and 1 at 3.25 Å)"}, "lowest_mixture_of_other_formulas": [{"formula": "KNpS2", "space_group": "R-3m", "share_of_atoms": 0.75, "formation_energy_eV_per_atom": -1.941, "structure_is_from": "Alexandria"}, {"formula": "KInS2", "space_group": "C2/c", "share_of_atoms": 0.25, "formation_energy_eV_per_atom": -1.162, "structure_is_from": "the Materials Project"}], "energy_above_that_mixture_meV_per_atom": 30}, "notes_on_the_results": {"notes": ["Another state ties with parallel spins, which are shown by convention.", "Through its 6 S, In shares edges with 6 Np. Through its 6 S, Np shares edges with 2 In and 4 Np. That count leaves out K.", "The magnetic order is undecided, since the lowest states are too close to rank with confidence.", "It has no gap, as the valence and conduction bands overlap, by at least 0.26 eV. r²SCAN puts the filled 5f levels of neptunium too high and the empty ones too low, which can close a gap, and then makes its magnetic order unreliable.", "With spin–orbit coupling it has no gap, as the valence and conduction bands, of both spins together, overlap by at least 0.15 eV. Without it there is none, as they overlap by at least 0.05 eV. The two overlaps come from different k-points, so a change in them needn't all be the coupling's."]}, "run_times": {"relaxation_and_ground_state": ["The learned potential PET-OMat, first guess at the structure, which DFT may not use (16 atoms): 7 s on 4 vCPUs (AMD EPYC).", "r²SCAN+rVV10 single point (16 atoms, 3×3×3 k-mesh, spin-polarised): 6.2 min on 4 vCPUs (Intel Xeon).", "r²SCAN+rVV10 single point, 11 runs (spin-polarised): from 41 s (16 atoms, 98 k-points, light settings) to 8.2 min (16 atoms, 8×8×8 k-mesh) on 16 vCPUs (Intel Xeon), summing to 27 min.", "r²SCAN+rVV10 single point, 2 runs (spin-polarised): 10 min (32 atoms, 256 k-points) and 14 min (64 atoms, 128 k-points) on 32 vCPUs (Intel Xeon).", "r²SCAN+rVV10 relaxation, with its SCF unconverged (16 atoms, 98 k-points, spin-polarised, 1 step): 6.3 min on 16 vCPUs (Intel Xeon).", "r²SCAN+rVV10 relaxation, 2 runs (spin-polarised): 17 min (64 atoms, 25 k-points, 2 steps) and 20 min (16 atoms, 98 k-points, 6 steps) on 16 vCPUs (Intel Xeon).", "r²SCAN+rVV10 single point with band energies, 2 runs (16 atoms, 8×8×8 k-mesh, spin-polarised): 3.9 min (bands at 65 k-points) and 4.1 min (bands at 3 k-points) on 16 vCPUs (Intel Xeon).", "r²SCAN+rVV10 single point with density of states (16 atoms, 4×4×4 k-mesh, 8×8×8 k-mesh for the density of states, spin-polarised): 1.7 min on 16 vCPUs (Intel Xeon).", "r²SCAN+rVV10+SOC single point with density of states (16 atoms, 4×4×4 k-mesh, 8×8×8 k-mesh for the density of states): 10 min on 16 vCPUs (Intel Xeon).", "r²SCAN+rVV10+SOC single point with band energies (16 atoms, 4×4×4 k-mesh, bands at 11 k-points): 5.7 min on 16 vCPUs (Intel Xeon).", "Together these used 39 vCPU-hours."]}}